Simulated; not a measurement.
{"formula": "CaIr2Al2", "space_group": "P4/mbm", "property": "electric field gradients and quadrupole couplings", "method": {"name": "r²SCAN", "program": "dft", "known_error": "These runs use's own PAW data, which differ from the ground state's."}, "notes": ["The gradients are for atoms at rest. Vzz is the tensor's principal value of largest size. A coupling is the size of eQVzz/h, for the isotope's tabulated quadrupole moment Q (Stone, IAEA, INDC(NDS)-0833, 2021).", "Spin–orbit coupling is left out, which can move the gradients at and beside Ir. In our tests it moved some heavy elements' by next to nothing, and Bi's in Bi₂Se₃ by over half."], "caution": "Some of these results are doubtful; see the notes after them.", "values": {"sites": {"Ca": {"Vzz_1e21_V_per_m2": 9.75, "asymmetry": 0.0, "isotope": "43Ca", "quadrupole_coupling_size_MHz": 9.62, "highest_NQR_line_MHz": 2.06}, "Ir": {"Vzz_1e21_V_per_m2": -27.0, "asymmetry": 0.99, "isotope": "191Ir", "quadrupole_coupling_size_MHz": 533, "highest_NQR_line_MHz": 306}, "Al": {"Vzz_1e21_V_per_m2": -1.21, "asymmetry": 0.35, "isotope": "27Al", "quadrupole_coupling_size_MHz": 4.28, "highest_NQR_line_MHz": 1.25}}}, "structure": {"cell": {"a": 7.496, "c": 2.881}, "sites": [["Ca", "2a", 0, 0, 0], ["Ir", "4g", 0.1517, 0.6517, 0], ["Al", "4h", 0.3602, 0.8602, 0.5]], "relaxed_in": "r²SCAN", "starting_structure": "a calculated one from the Alexandria database"}, "ground_state": {"method": "r²SCAN", "program": "dft", "energy_above_hull_meV_per_atom": 66, "magnetic_order": "none"}, "notes_on_the_results": {"notes": ["By Löwdin's projections in the DFT code, Ir's d orbitals hold 8.23 electrons, and dxy + dx²−y² − (dxz + dyz)/2 − dz² is +0.16, with z along the axis of Vzz. These counts move charge from anions to cations, so they compare only between sites with like neighbours, and to about 0.03 electron. A positive imbalance makes Vzz more positive, but uneven p orbitals, which aren't counted, often outweigh it.", "The gradient at Ir is less sure than the known error says.", "At Ca and Al, a coarser mesh of k-points may change the gradient by up to a quarter, or by 0.04 × 10²¹ V/m² where it is small.", "Where the asymmetry is near 1, Vzz's sign and axis say little.", "The remaining notes are on the crystal's structure and ground state.", "Another structure of this formula, one from OQMD in space group P4/nmm, lies 34 meV per atom below the crystal."]}, "run_times": {"this_property": ["r²SCAN single point with electric field gradients (10 atoms, 2,430 k-points): 1.7 min on 4 vCPUs (Intel Xeon).", "r²SCAN single point with electric field gradients on a coarser k-mesh as a check (10 atoms, 1,080 k-points): 25 s on 4 vCPUs (Intel Xeon).", "r²SCAN single point (10 atoms, 550 k-points): 30 s on 4 vCPUs (Intel Xeon).", "Together these used 10 vCPU-minutes."]}}